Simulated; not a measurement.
{"formula": "Sr2Ti3O8", "space_group": "C2/m", "property": "Seebeck coefficient against doping and temperature", "of": {"carriers": "holes"}, "method": {"name": "Boltzmann equation at a constant relaxation time, on r²SCAN's bands with spin–orbit coupling", "program": "The DFT code and BoltzTraP2 26.3.1", "known_error": "In our only tests with gaps over 1 eV in r²SCAN, on three oxides and TiCoSb, whose gaps reach 2.2 eV, it fell short of all 14 measured coefficients, typically by a third."}, "notes": ["BoltzTraP2 interpolated the bands from 332 k-points that symmetry leaves distinct, and misses further points near the edges by about 1 meV.", "Each mass is that of one parabolic band with as many holes and the same conductivity or Seebeck coefficient.", "The values without an axis are for grains of all orientations side by side. In so low a symmetry the axes are the conductivity's principal ones, which are found anew at each doping and temperature.", "While one sign of carrier conducts, the coefficient depends on how the relaxation time changes with energy, and not on its length. The second set of values has scattering in proportion to the density of states, which in doped crystals missed measurements by more, nearly always falling short, and sometimes had the wrong sign.", "Doping only moves the Fermi level in the static crystal's bands, which is crude at 10²¹ per cm³. Phonon drag and polarons are left out, and whether the crystal can be so doped or so heated isn't calculated.", "The remaining notes are on the crystal's structure and ground state.", "In a wide-gap oxide of Ti, V, Nb, Ta, Mo or W, the gap in r²SCAN is typically 0 to 15% below the measured edge of absorption, by our tests."], "caution": "Some of these results are doubtful; see the notes after them.", "values": {"net_doping_per_cm3": [1e+18, 1e+19, 1e+20, 1e+21], "seebeck_coefficient_microvolt_per_K": {"300 K": [692, 494, 297, 118], "600 K": [783, 585, 387, 198], "900 K": [840, 642, 444, 250]}, "seebeck_coefficient_with_scattering_by_density_of_states_microvolt_per_K": {"300 K": [652, 454, 256, 61], "600 K": [723, 525, 326, 131], "900 K": [778, 580, 381, 186]}, "seebeck_coefficient_by_axis_microvolt_per_K": {"best conducting": {"300 K": [686, 487, 290, 107], "600 K": [767, 569, 371, 180], "900 K": [818, 619, 421, 226]}, "second": {"300 K": [692, 494, 297, 119], "600 K": [785, 586, 389, 200], "900 K": [851, 652, 455, 263]}, "third": {"300 K": [766, 568, 372, 194], "600 K": [864, 665, 467, 271], "900 K": [895, 697, 498, 300]}}, "conductivity_over_relaxation_time_1e18_per_ohm_m_s": {"300 K": [0.01, 0.1, 1.0, 9.0], "600 K": [0.0068, 0.068, 0.67, 6.0], "900 K": [0.0047, 0.047, 0.47, 4.3]}, "conductivity_over_relaxation_time_by_axis_1e18_per_ohm_m_s": {"best conducting": {"300 K": [0.019, 0.19, 1.9, 16], "600 K": [0.011, 0.11, 1.1, 9.7], "900 K": [0.0072, 0.072, 0.71, 6.5]}, "second": {"300 K": [0.01, 0.1, 1.0, 9.1], "600 K": [0.0068, 0.068, 0.68, 6.0], "900 K": [0.0049, 0.049, 0.48, 4.5]}, "third": {"300 K": [0.0017, 0.017, 0.17, 2.2], "600 K": [0.0021, 0.021, 0.22, 2.2], "900 K": [0.0021, 0.021, 0.21, 2.0]}}, "fermi_level_below_the_valence_band_top_eV": {"300 K": [-0.15, -0.09, -0.03, 0.05], "600 K": [-0.37, -0.25, -0.13, 0.0], "900 K": [-0.61, -0.43, -0.25, -0.06]}, "conductivity_mass_in_electron_masses": {"300 K": [2.7, 2.7, 2.8, 3.1], "600 K": [4.1, 4.1, 4.2, 4.7], "900 K": [6.0, 6.0, 6.0, 6.5]}, "seebeck_mass_in_electron_masses": {"300 K": [4.7, 4.7, 4.6, 4.4], "600 K": [4.7, 4.7, 4.7, 4.7], "900 K": [4.9, 4.9, 4.9, 4.9]}, "highest_power_factor_over_relaxation_time_1e10_W_per_m_K2_s": {"300 K": 13, "600 K": 23, "900 K": 27}, "doping_at_that_power_factor_per_cm3": {"300 K": 5e+20, "600 K": 1e+21, "900 K": 1e+21}, "seebeck_coefficient_at_that_power_factor_microvolt_per_K": {"300 K": 160, "600 K": 198, "900 K": 250}, "gap_of_these_bands_eV": 3.25}, "structure": {"cell": {"a": 11.724, "b": 6.137, "c": 5.12, "beta": 110.07}, "sites": [["Sr", "4i", 0.2758, 0, 0.832], ["Ti", "2a", 0, 0, 0], ["Ti", "4h", 0, 0.2652, 0.5], ["O", "4i", 0.0947, 0, 0.3994], ["O", "4i", 0.3988, 0, 0.5316], ["O", "8j", 0.0961, 0.2176, 0.8861]], "relaxed_in": "r²SCAN", "starting_structure": "a calculated one, made by putting other elements into a structure from the Materials Project or the Crystallography Open Database and relaxing it with the learned potential PET-OMat"}, "ground_state": {"method": "r²SCAN", "program": "dft", "energy_above_hull_meV_per_atom": 46, "magnetic_order": "none"}, "notes_on_the_results": {"notes": ["The bands have a gap of 3.25 eV, against a gap of 3.25 eV without spin–orbit coupling.", "Within 0.3 eV of their top, the valence bands have maxima at the zone-boundary point k = (0.5, 0.5, −0.5) (one valley), at a point near k = (0, 0.64, 0) (2 valleys, 0.06 eV lower), at a point near k = (0.92, 0, −0.23) (2 valleys, 0.11 eV lower), at a point near k = (0, 0.33, 0) (2 valleys, 0.17 eV lower) and further off at other points. Here k is in the reciprocal axes of the conventional cell. Valleys with a barrier of under 15 meV between them count as one.", "The highest power factor is sought among the dopings of 10¹⁷ to 10²¹ per cm³ that give the coefficient the carriers' own sign, and leave the Fermi level within 0.5 eV of the gap. At 600 and 900 K it is still rising at one of those limits."]}, "run_times": {"this_property": ["r²SCAN+SOC single point with band energies, 3 runs (13 atoms, 60 k-points): from 10 s (bands at 25 k-points) to 42 s (bands at 282 k-points) on 16 vCPUs (AMD EPYC), summing to 70 s.", "BoltzTraP2, band interpolation and Boltzmann transport (13 atoms, 16 bands, 332 irreducible k-points): 8 s on 4 vCPUs (Intel Xeon).", "BoltzTraP2, band interpolation and search for valleys (13 atoms, 16 bands, 332 irreducible k-points): 4 s on 4 vCPUs (Intel Xeon).", "Together these used 19 vCPU-minutes."]}}